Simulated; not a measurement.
{"formula": "Zn2VO(PO4)2", "space_group": "I4cm", "property": "surface energy and band edges", "of": {"face": "(0 0 1)", "terminations": ["half a plane of Zn, with 2 O at 0.25 Å beneath it as cut", "half a plane of Zn, with O at 1.47 Å beneath it as cut"]}, "method": {"name": "r²SCAN+U (U = 1 eV on V) on a slab, with HSE06 for the band edges that are marked so", "program": "dft"}, "notes": ["The cut leaves half of one plane on each side, and a face that ends in a whole plane can have very different values.", "The cut breaks 12.6 Zn–O (1.88 to 2.13 Å) bonds per nm², for the two new faces together.", "The slab's two sides differ, so its energy and stress are their means, and any pair of numbers is in the order of the terminations.", "The slab is bare and stoichiometric. A learned potential (PET-OMat) chose its cut and starting positions, from which r²SCAN+U relaxed it, with its middle held.", "The remaining notes are on the crystal's structure and ground state.", "r²SCAN+U can choose the wrong magnetic order, or give one to a crystal that really has none.", "A U can give moments to a compound with one d electron that really has none, as it does the metal SrVO₃, and VO₂, whose ions really pair."], "caution": "Some of these results are doubtful; see the notes after them.", "values": {"mean_surface_energy_J_per_m2": null, "ionisation_energy_eV": null, "electron_affinity_eV": null}, "structure": {"cell": {"a": 8.91, "c": 9.07}, "sites": [["Zn", "8c", 0.1182, 0.6182, 0], ["V", "4a", 0, 0, 0.164], ["P", "8c", 0.1937, 0.6937, 0.6448], ["O", "4a", 0, 0, 0.3382], ["O", "8c", 0.105, 0.605, 0.5275], ["O", "8c", 0.1493, 0.6493, 0.797], ["O", "16d", 0.1354, 0.173, 0.6121]], "relaxed_in": "r²SCAN+U (U = 1 eV on V)", "starting_structure": "a measured one from the Crystallography Open Database", "slab": {"atoms": 140, "thickness_A": 22.7, "surface_cell": {"a": 8.91, "b": 8.91, "gamma": 90.0}}}, "ground_state": {"method": "r²SCAN+U", "program": "dft", "energy_above_hull_meV_per_atom": 5, "magnetic_order": "antiferromagnetic"}, "notes_on_the_results": {"notes": ["Those differ slightly, which adds to the error of any difference between the runs, and can by itself fail a check.", "The slab, or the cell that it's set against, may not have kept the crystal's state of spins and orbitals, since the slab has under a quarter of that cell's gap. So its figures are unreliable, and none is given as a value.", "In the slab's middle, the orbitals that have a U started from the crystal's own filling. Near its faces they went on from a thinner slab's, which had started from that too. The free atoms were slightly shaken. Some or all of the outer V ions ended in another filling than the crystal's. The outer ions' other fillings weren't searched, and one may lie lower."], "on_the_method": {"known_error": "None applies, since it gives no value."}}, "run_times": {"this_property": ["The learned potential PET-OMat, first guess at the structure, which DFT may not use (28 atoms): 12 s on 4 vCPUs (AMD EPYC).", "The learned potential PET-OMat, screening and relaxations of candidate slabs, 7 runs: from 16 s (at most 96 atoms) to 12 min (at most 200 atoms, 6 faces) on 16 vCPUs, summing to 33 min.", "r²SCAN+U relaxation in a fixed cell, 10 runs (spin-polarised): from 56 s (28 atoms, 54 k-points, 6 steps) to 21 min (140 atoms, 9 k-points, cell with vacuum, 11 steps) on 16 vCPUs (AMD EPYC), summing to 58 min.", "r²SCAN+U relaxation in a fixed cell (140 atoms, 25 k-points, spin-polarised, cell with vacuum, 6 steps): 19 min on 32 vCPUs (AMD EPYC).", "r²SCAN+U single point, 20 runs (spin-polarised): from 12 s (28 atoms, 54 k-points) to 18 min (84 atoms, 49 k-points, cell with vacuum) on 16 vCPUs (AMD EPYC), summing to 69 min.", "r²SCAN+U single point, 2 runs (28 atoms, 36 k-points, spin-polarised): 71 s each on 4 vCPUs (AMD EPYC).", "r²SCAN+U single point, 2 runs (140 atoms, 49 k-points, spin-polarised, cell with vacuum): 24 to 38 min each on 32 vCPUs (AMD EPYC).", "r²SCAN+U single point with band energies, 2 runs (spin-polarised, cell with vacuum): 9.5 min (140 atoms, 9 k-points, bands at 17 k-points) and 10 min (168 atoms, 6 k-points, bands at 14 k-points) on 16 vCPUs (AMD EPYC).", "r²SCAN+U single point with band energies, 2 runs (28 atoms, bands at 1 k-point, spin-polarised): 19 s (16 k-points) and 26 s (3×3×3 k-mesh) on 4 vCPUs (AMD EPYC).", "r²SCAN+U single point with band energies (140 atoms, 49 k-points, bands at 20 k-points, spin-polarised, cell with vacuum): 25 min on 32 vCPUs (AMD EPYC).", "HSE06 single point with band energies (28 atoms, 16 k-points, bands at 4 k-points, spin-polarised): 90 s on 16 vCPUs (AMD EPYC).", "HSE06 single point, 3 runs (spin-polarised, cell with vacuum): from 54 min (112 atoms, 2 k-points) to 2.3 h (84 atoms, 9 k-points) on 32 vCPUs (AMD EPYC), summing to 4.4 h.", "r²SCAN+U single point (140 atoms, 9 k-points, spin-polarised, cell with vacuum): 24 min on 32 vCPUs (AMD EPYC).", "Together these used 258 vCPU-hours.", "These runs were for 5 cuts of its faces together."]}}